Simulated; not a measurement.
{"formula": "Ag2MgSiSe4", "space_group": "I-42m", "property": "dielectric response", "method": {"name": "r²SCAN perturbation theory for the field, and r²SCAN+rVV10 finite displacements for the vibrations, at 0 K", "program": "dft"}, "notes": ["In our tests on crystals that have gaps under 1.5 eV and no Pb or Bi, the electronic permittivity was up to 40% off.", "The indices and the reflectance, at normal incidence, hold well below the gap and above the vibrations, and the polarisability is by Clausius and Mossotti's relation. A single permittivity is a mean over directions, and the single index and the reflectance follow from the mean electronic permittivity. The principal indices are listed lowest first, and the birefringence is their spread.", "Tensors have x along a and y in the plane of a and b, and a Born tensor is that of the atom at its site's listed position, with a row for each direction of the field.", "The listed frequencies are harmonic, at Γ and transverse, with each degenerate set given once. Stability away from Γ wasn't calculated.", "The static permittivity is for a cell that keeps its shape, so it leaves out any part from a piezoelectric strain.", "The remaining notes are on the crystal's structure and ground state.", "r²SCAN+rVV10 puts Cu's and Ag's filled d levels too high, so such a compound's gap is typically 0.6 to 1.1 eV too narrow, and can close."], "caution": "Some of these results are doubtful; see the notes after them.", "structure": {"cell": {"a": 5.743, "c": 12.034}, "sites": [["Ag", "4d", 0, 0.5, 0.25], ["Mg", "2a", 0, 0, 0], ["Si", "2b", 0, 0, 0.5], ["Se", "8i", 0.2267, 0.2267, 0.3874]], "relaxed_in": "r²SCAN+rVV10", "starting_structure": "a calculated one, made by putting other elements into a structure from the Materials Project or the Crystallography Open Database and relaxing it with the learned potential PET-OMat"}, "values": {"static_permittivity": 8.52, "electronic_permittivity": 6.26, "ionic_permittivity": 2.26, "refractive_index": 2.5, "principal_refractive_indices": [2.454, 2.454, 2.595], "birefringence": 0.141, "reflectance_below_the_gap": 0.184, "electronic_polarisability_Å3_per_formula_unit": 30.2, "static_permittivity_tensor": [[8.57, 0, 0], [0, 8.57, 0], [0, 0, 8.41]], "electronic_permittivity_tensor": [[6.02, 0, 0], [0, 6.02, 0], [0, 0, 6.73]], "born_charges_e": [{"site": "Ag", "mean": 1.12, "tensor": [[1.07, -0.01, 0], [0.01, 1.07, 0], [0, 0, 1.22]]}, {"site": "Mg", "mean": 2.09, "tensor": [[2.43, 0, 0], [0, 2.43, 0], [0, 0, 1.42]]}, {"site": "Si", "mean": 2.72, "tensor": [[2.59, 0, 0], [0, 2.59, 0], [0, 0, 2.98]]}, {"site": "Se", "mean": -1.76, "tensor": [[-1.79, -0.61, 0.31], [-0.61, -1.79, 0.31], [0.43, 0.43, -1.71]]}], "infrared_active_frequencies_cm-1": [35, 59, 112, 135, 142, 170, 261, 264, 388, 415], "permittivity_that_each_adds": [0.01, 0.07, 0.0, 0.28, 0.43, 0.06, 0.82, 0.04, 0.31, 0.24], "other_optical_frequencies_cm-1": [43, 150, 168, 193, 221], "highest_polar_longitudinal_frequency_cm-1": 437}, "ground_state": {"method": "r²SCAN+rVV10", "program": "dft", "energy_above_hull_meV_per_atom": 55, "magnetic_order": "none"}, "notes_on_the_results": {"notes": ["The least direct gap is only 1.27 eV in r²SCAN, whose gaps are usually too narrow, so the electronic permittivity and the figures that follow from it may be too large. In our tests r²SCAN's ε∞ was 7% above measurement in GaAs, but 29% in Cu₂O, whose band edge has d states.", "Of the 2.26 that the ions add to the mean permittivity, 0.82 comes from the vibration at 261 cm⁻¹ (kinetic energy 81% Mg and 19% Se), 0.43 from that at 142 cm⁻¹ (66% Se and 31% Ag) and 0.31 from that at 388 cm⁻¹ (83% Si and 15% Se). The lowest vibration that adds 0.1 or more is at 135 cm⁻¹ (57% Ag and 37% Se), and adds 0.28. The polar vibrations' mean frequency, weighted by what each adds and taken over inverse squares, is 200 cm⁻¹. That leaves out those under 135 cm⁻¹, which together add only 0.08.", "The lowest optical vibration's kinetic energy is 47% Se, 41% Ag and 10% Mg, and the highest one's 82% Si and 14% Se."], "on_the_method": {"known_error": "In our tests against measurements, in r²SCAN, electronic permittivities over 5, in transition metals' compounds, were typically 16% too high (12 crystals), and static ones under 20 in those compounds were 13% off (10, mostly measured at room temperature)."}}, "run_times": {"this_property": ["r²SCAN+rVV10 finite-difference Γ-point phonons with their ground state (8 atoms, 147 k-points): 63 s on 16 vCPUs (AMD EPYC).", "r²SCAN DFPT permittivity and Born charges with their ground state (8 atoms, 147 k-points, further k-points of its own for the field's response): 32 s on 16 vCPUs (AMD EPYC).", "Together these used 25 vCPU-minutes."]}}